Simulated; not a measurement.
{"formula": "MoSeS", "space_group": "P-3m1", "property": "band gap under pressure", "method": {"name": "r²SCAN+rVV10, from cells of slightly less and more volume with the shape and atoms relaxed, at 0 K", "program": "dft", "known_error": "In our tests of r²SCAN on nine mostly stiff crystals without moments, the gap's dE/d ln V was on average 1.0 eV from the measured one and its dE/dP 7 meV per GPa, though a soft crystal's error per GPa can be many times that."}, "notes": ["Its molecules, chains or layers are only weakly bound to one another, so the modulus, and any slope per GPa, is rough."], "caution": "Some of these results are doubtful; see the notes after them.", "values": {"gap_slope_with_pressure_meV_per_GPa": -94.7, "gap_slope_with_log_volume_eV": 3.78, "least_direct_gap_slope_with_log_volume_eV": -0.7, "hydrostatic_bulk_modulus_GPa": 39.9}, "structure": {"cell": {"a": 3.238, "c": 12.775}, "sites": [["Mo", "2d", "1/3", "2/3", 0.2401], ["Se", "2d", "1/3", "2/3", 0.6276], ["S", "2d", "1/3", "2/3", 0.8791]], "relaxed_in": "r²SCAN+rVV10", "starting_structure": "a calculated one from the Open Quantum Materials Database"}, "ground_state": {"method": "r²SCAN+rVV10", "program": "dft", "energy_above_hull_meV_per_atom": 10, "band_gap_eV": 0.83, "magnetic_order": "none"}, "notes_on_the_results": {"notes": ["With 2% less and more volume (steps of 0.02 in ln V), and the shape and atoms relaxed, the pressure changes by +0.91 and −0.69 GPa, which is a bulk modulus of 39.9 GPa. Each 1% of volume changes a by 0.12% and c by 0.76%.", "The r²SCAN+rVV10 gap changes by −78 meV when squeezed and by +73 meV when stretched, so dE/d ln V is 3.78 eV and dE/dP is −94.7 meV per GPa.", "The least direct gap changes by +13 meV when squeezed and by −15 meV when stretched, so its dE/d ln V is −0.70 eV and its dE/dP is 17.5 meV per GPa.", "A slope of under 1 eV in the volume is within the method's error, so even its sign is unsure.", "The remaining notes are on the crystal's structure and ground state.", "At its size, the gap in r²SCAN+rVV10 is typically 20 to 40% too narrow, by our tests, and can be under half the real one."]}, "run_times": {"this_property": ["r²SCAN+rVV10 relaxation in a fixed cell, 7 runs (6 atoms, 432 k-points): from 4 s (1 step) to 9 s (2 steps) on 16 vCPUs, summing to 46 s.", "r²SCAN+rVV10 single point with band energies, 3 runs (6 atoms, 225 k-points, bands at 53 k-points): 8 to 9 s each on 4 vCPUs (AMD EPYC), summing to 26 s.", "Together these used 14 vCPU-minutes."]}}